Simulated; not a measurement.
{"formula": "SrAu2Te2", "space_group": "I4_1/amd", "property": "spin–orbit splittings at the band edges", "method": {"name": "r²SCAN with spin–orbit coupling", "program": "dft", "known_error": "In our tests on 11 semiconductors with no atom heavier than tellurium, r²SCAN's split-off energies were typically 5% under the measured ones (in Carrier and Wei, arXiv:cond-mat/0403409), while its gaps are usually too narrow, and its spin splittings have had only one test against measurement (Sakano et al., arXiv:1205.3005)."}, "notes": ["The bands, and so the gap, were made self-consistent with spin–orbit coupling, with no atom moved.", "The crystal has an inversion, which with time reversal keeps every level twofold, so no band's spins are split.", "Coordinates of k are in the reciprocal axes of the conventional cell.", "The remaining notes are on the crystal's structure and ground state.", "The gap in r²SCAN+rVV10 is typically 20 to 30% too narrow, by our tests.", "With spin–orbit coupling a gap in r²SCAN+rVV10 is usually too narrow, so it needn't be nearer the real one than the gap without."], "structure": {"origin_choice": 2, "cell": {"a": 6.636, "c": 14.209}, "sites": [["Sr", "4a", 0, 0.75, 0.125], ["Au", "8d", 0, 0, 0.5], ["Te", "8e", 0, 0.25, 0.1102]], "relaxed_in": "r²SCAN+rVV10", "starting_structure": "a guess, made by putting other elements into a structure that a learned potential had relaxed, and scaling its cell"}, "values": {"r²SCAN_gap_without_the_coupling_eV": 1.44, "r²SCAN_gap_with_the_coupling_eV": 1.33, "valence_top_at": "near k = (0.02, 0, 1)", "conduction_bottom_at": "near k = (0.02, 0, 1)", "valence_spin_splitting_meV": 0, "valence_spin_splitting_coefficient_α_eV_Å": 0, "conduction_spin_splitting_meV": 0, "conduction_spin_splitting_coefficient_α_eV_Å": 0}, "ground_state": {"method": "r²SCAN+rVV10", "program": "dft", "energy_above_hull_meV_per_atom": 125, "magnetic_order": "none"}, "notes_on_the_results": {"notes": ["Without the coupling, neither edge is a threefold level that lies clear of the other bands, so no split-off energy is given."]}, "run_times": {"this_property": ["r²SCAN single point, 2 runs (10 atoms): 7 s (32 k-points) and 13 s (147 k-points) on 4 vCPUs (AMD EPYC).", "r²SCAN single point with band energies, 2 runs (10 atoms, 32 k-points): 7 s (bands at 6 k-points) and 18 s (bands at 40 k-points) on 4 vCPUs (AMD EPYC).", "r²SCAN+SOC single point with band energies (10 atoms, 32 k-points, with a search for the band edges over many further k-points): 12 s on 16 vCPUs (AMD EPYC).", "Together these used 6.2 vCPU-minutes."]}}